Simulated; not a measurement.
{"formula": "Th7Rh3", "space_group": "P6_3mc", "property": "relaxed structure and ground state", "method": {"name": "MS2", "program": "VASP 6.6.1", "in_general": "The crystal is relaxed with density functional theory in VASP, a plane-wave PAW code, using MS2, a meta-GGA functional, with spin. DFT starts from a learned potential's guess (PET-MAD or PET-OMat) where that lies near the starting structure, and from the starting structure too where the guess goes far. A few collinear magnetic orders are tried wherever a moment survives, and the relaxation keeps the starting symmetry unless such an order lowers it. All this is at 0 K, for perfectly ordered crystals, without zero-point energy, spin–orbit coupling, a Hubbard U or long-range dispersion forces. VASP gives the energies, forces and stresses, and our own optimiser moves the atoms and the cell, with the stress corrected for the finite cutoff. In our tests, runs on one structure settled in states up to 0.17 eV per atom apart, and volumes were up to 8% too small."}, "notes": ["Thorium has no stable isotope, so this crystal is radioactive."], "structure": {"cell": {"a": 9.884, "c": 6.186}, "sites": [["Th", "2b", "1/3", "2/3", 0], ["Th", "6c", 0.1278, 0.8722, 0.1845], ["Th", "6c", 0.4579, 0.5421, 0.4702], ["Rh", "6c", 0.1858, 0.8142, 0.7304]], "relaxed_in": "MS2", "starting_structure": "a measured one from the Crystallography Open Database", "before_relaxation": {"space_group": "P6_3mc", "cell": {"a": 10.028, "c": 6.293}, "sites": [["Th", "2b", "1/3", "2/3", 0], ["Th", "6c", 0.126, 0.874, 0.19], ["Th", "6c", 0.456, 0.544, 0.47], ["Rh", "6c", 0.185, 0.815, 0.75]]}}, "values": {"volume_Å3_per_atom": 26.17, "density_g_per_cm3": 12.27, "formation_energy_eV_per_atom": -0.517, "band_gap_eV": 0.0, "magnetic_order": "none"}, "measured": ["Measured at an unlisted temperature: a = 10.028 Å and c = 6.293 Å (Ferro and Rambaldi, Acta Crystallographica 14, 1094, 1961; COD 2310902). The relaxed volume is 4.5% smaller. In the measured cell, the relaxed fractional coordinates put every atom within 0.08 Å of its measured place."], "notes_on_the_results": {"notes": ["Relaxed Th₇Rh₃: space group P6_3mc, 20 atoms in the primitive cell, 26.17 Å³ per atom, 12.27 g/cm³", "Neighbours: Th1 has 3 Rh at 3.03 Å and 12 Th at 3.58 to 3.91 Å. Th2 has 4 Rh (2 at 2.83, 1 at 2.98 and 1 at 3.52 Å) and 11 Th (2 at 3.54, 1 at 3.70 and 8 at 3.79 Å). Th3 has 4 Rh (2 at 2.85 and 2 at 3.51 Å, the nearest two 100° apart) and 11 Th at 3.41 to 3.91 Å. Rh has 9 Th (6 at 2.83 to 3.03 and 3 at 3.51 to 3.52 Å).", "Formation energy: −0.517 eV per atom, from fcc Th (space group Fm-3m) and fcc Rh (space group Fm-3m).", "Magnetism: no moments. No lower state came from starting with parallel spins.", "Band gap (MS2): none, so it is a metal. The density of states at the Fermi level, averaged over about 0.1 eV, is 1.13 per eV per atom."]}, "run_times": {"this_calculation": ["VASP, MS2 single point, 2 runs (20 atoms, light settings): 10 min (12 k-points, spin-polarised) and 11 min (80 k-points) on 4 vCPUs.", "VASP, MS2 single point, 2 runs (20 atoms): 10 min (80 k-points, spin-polarised, light settings) and 10 min (112 k-points) on 16 vCPUs.", "The learned potential PET-OMat, finite-difference Hessian to precondition DFT's relaxation (20 atoms): 13 s on 4 vCPUs (AMD EPYC).", "VASP, MS2 relaxation (20 atoms, 45 k-points, 5 steps): 27 min on 16 vCPUs (Intel Xeon).", "VASP, MS2 single point with band energies (20 atoms, 112 k-points, bands at 52 k-points): 36 min on 16 vCPUs (AMD EPYC).", "Together these used 24 vCPU-hours."]}}